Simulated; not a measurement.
{"material": "amorphous SiO₂/largely crystalline HfO₂ with an oxide layer of Pm, at 10.9×10¹⁴ cations/cm²", "family": "thinner and thicker dipole layers between amorphous silica and largely crystalline hafnia", "design": {"dopant": "Pm", "codopant": null, "share": 50, "cations": 12}, "added_cations_1e14_per_cm2": {"Pm": 10.88}, "method": "Learned potentials made this structure. NEP89 quenched the two films, and PET-MAD relaxed them, and then, with every mass set to 25 u, melted the middle of the stack at 5000 K, held it at 3200 K for 4.5 ps, cooled it to 1400 K in 9 ps and then to 100 K, and relaxed it. r²SCAN in our DFT code at 500 eV (PAW, Γ point, dipole correction) then relaxed it for up to 12 steps, towards 0.12 eV/Å. Atoms tagged 0 stayed where the potentials put them, and those tagged 2 moved as one body. The undoped stacks' and crystalline oxides' values were calculated beforehand in our DFT code, with the same PAW files. A threshold shift is the vacuum step of a blank, which is the same stack with a layer of HfO₂, less this stack's. The learned potential is poor for open 4f shells, so it melted La in place of Pm, and only the DFT relaxation tells the two apart. There Pm is trivalent, with its 4f electrons held in the core, so their levels are left out of the gap. The blank's layer has as many cations as this one. What HSE06 adds to the blank is taken from a blank with eight. No cell was tested for whether bonds still join the silica to the hafnia.", "check_against_measurements": {"summary": "At these doses this method failed its check, on La, Al and Y. With 4 cations their shifts from the blank were 0.165 V off (root mean square), where predicting no shift gives 0.166, and with 12 they were 0.37 V off, against 0.29. From the stack with no layer, which wasn't the check's zero, they were 0.05 and 0.20 V off. At both doses the three came out in the measured order, and differences between them were 0.04 and 0.31 V off, against 0.26 and 0.47 for predicting none. The measured values were interpolated or scaled from other doses. The other elements, and the gap, thickness and energy, are unchecked.", "properties": {}}, "limits": "There is no silicon channel, gate metal or fixed charge, and the layer was put at the interface by hand. The potentials have no explicit long-range electrostatics. PET-MAD's energies favour large dipoles more than r²SCAN's do, so it probably exaggerates differences between layers. The slab's free faces can set its gap. The melt's height is fixed by an assumed volume for each oxide, which the added thickness mostly repeats.", "caution": "Some of these results are doubtful; see the notes after them.", "zero_of_the_shifts": "The blank only adds HfO₂ to HfO₂, which should shift nothing, yet its vacuum step lies 0.41 ± 0.05 V from that of the stack with no layer, for an unknown cause. So the zero of these shifts is unsure by about that much, and those from the blank were mostly more negative than the measured ones.", "cells": 128, "threshold_shift_V": {"mean": -0.833, "standard_error": 0.078}, "added_thickness_angstrom": {"mean": 3.991, "standard_error": 0.02}, "slab_gap_r2SCAN_plus_HSE06_opening_eV": {"mean": 4.798, "standard_error": 0.044}, "energy_per_cation_from_crystalline_oxide_eV": {"mean": -0.249, "standard_error": 0.022}, "single_cells_shifts_V": [-1.61, 1.17, -0.5, 0.43, -2.7, 0.14, -0.81, -1.2, -0.66, 0.97, -1.3, -0.15, -0.24, -0.42, -1.82, -0.55, 0.02, -0.4, -0.13, -1.6, -0.79, -0.61, -0.43, 0.12, -2.04, -1.44, -2.19, -2.73, -0.94, -1.61, -1.54, -1.01, -0.79, -3.28, -0.32, -0.88, -0.73, -0.81, 0.2, -0.67, -2.4, -1.61, 0.61, 0.27, -2.14, -0.1, -0.06, -0.55, -0.41, -1.06, 0.08, -0.42, -0.83, 0.07, -0.35, 1.01, -0.09, -0.67, -0.82, -1.55, 0.07, -0.11, -1.64, -1.33, -1.48, -1.81, -1.07, -2.51, -0.74, 0.23, -1.44, -0.93, -0.15, -0.28, -1.11, -0.09, -0.92, 0.49, -0.8, -1.57, -1.16, -0.98, -0.73, -0.59, -0.72, -0.59, -0.65, 0.07, 1.94, -0.95, -1.07, -1.4, -1.98, -1.72, -0.73, -1.44, -1.21, -0.37, -2.86, -1.88, -1.2, 0.25, -0.71, 0.06, -0.3, -3.44, -0.67, -1.73, -0.65, -0.89, -0.78, -1.41, -0.93, -1.99, 0.19, -0.55, -0.2, -1.32, -0.28, -1.35, 0.41, -1.33, -2.34, -0.66, -0.96, -0.72, -0.52, -1.52], "report": "Means over 128 cells, each ± its standard error. Learned potentials melted, quenched and relaxed them, and r²SCAN relaxed their middles further.\nThreshold shift from the blank: −0.83 ± 0.08 V. Single cells scatter by 0.88 V, with quartiles of −1.40, −0.76 and −0.28 V.\nThat is a dipole of −0.20 ± 0.02 D for each added cation, counted positive where the hafnia's side is positive.\nFrom the stack with no layer, the shift would be −0.42 ± 0.08 V. At this dose that zero came nearer the measurements, on the three elements that were compared.\nFormal ionic charges on the same atoms, with no electronic screening, would give −1.17 ± 0.43 V from the blank.\nIn 4 of the cells, HSE06 at fixed atoms moves the shift by −0.02 ± 0.03 V. That isn't included.\nNo measured shift was compared for Pm.\nPm: effective coordination number 5.5, with Pm–O bonds of 2.37 Å. Of its oxygens, 46% also bind Si and 50% Hf. Its depths have a standard deviation of 2.4 Å.\nAgainst the stack with no layer, Si–O–Si bridges change by −4.1 ± 0.2 a cell, and oxygens on just one Si by +8.4 ± 0.4. Against the blank, whose HfO₂ itself opens about two bridges, they change by −1.7 ± 0.2 and +3.6 ± 0.4.\nThickness added to the stack with no layer: +3.99 ± 0.02 Å. The melt was held 4.31 Å taller, by an assumed 39.6 Å³ for each added cation with its oxygen, so this thickness mostly repeats an input.\nGap of the whole slab: 4.80 ± 0.04 eV, against 5.10 in the blank. It is r²SCAN's mean of 3.80 eV, plus the 1.00 eV that HSE06 adds in 4 of the cells.\nIn r²SCAN the highest filled state lies 95% on O, with 20% in the two unmelted outer layers. In r²SCAN the lowest empty state lies 51% on O, 29% on Hf, 13% on Pm, 7% on Si, with 54% in the two unmelted outer layers. A state's shares are as our DFT code divides it among the atoms, and another division would give other shares.\nEnergy to take in a cation from Pm₂O₃ (space group 206, relaxed in r²SCAN in VASP): −0.25 ± 0.02 eV. It includes what the fast quench leaves in the glass.\nThe learned potential is poor for open 4f shells, so it melted La in place of Pm, and only the DFT relaxation tells the two apart. There Pm is trivalent, with its 4f electrons held in the core, so their levels are left out of the gap.\nThe blank's layer has as many cations as this one. What HSE06 adds to the blank is taken from a blank with eight. No cell was tested for whether bonds still join the silica to the hafnia.\nr²SCAN's root mean square force on the melted atoms was 0.44 eV/Å before it relaxed them. The largest force left in a cell has a median of 0.17 eV/Å, and is at most 1.73.", "notes_on_the_results": {"known_limit": "Where our DFT code holds a lanthanide's 4f shell in the core, it uses pslibrary's PAW files with an added f projector. That projector was set by agreement with VASP, so a repeat in VASP isn't wholly independent. "}, "run_times": ["melt and quench of 2 cells with the learned potential PET-MAD, 64 runs (174 atoms): 4,081 to 6,000 s each on 4 vCPUs (AMD EPYC).", "r²SCAN relaxation in our DFT code, 128 runs (174 atoms): 169 to 997 s each on 16 vCPUs (AMD EPYC, Intel Xeon).", "HSE06 single point in our DFT code, 4 runs (174 atoms): 548 to 1,548 s each on 16 vCPUs (AMD EPYC, Intel Xeon)."]}